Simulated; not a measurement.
{"film": "amorphous In–Nb oxide (In:Nb = 5:1)", "defect": "an oxygen vacancy", "series": "Oxygen vacancies in amorphous In–Nb oxide (In:Nb = 5:1), from site to site", "method": "Plane-wave PAW DFT in our DFT code, at the one k-point (¼, ¼, ¼) and at the film's own fixed lattice. r²SCAN found the structures, with the middle of a smooth cutoff at 330 eV in the searches and then at 540 eV. HSE06, DD-PBE0 and HISS are single points at those structures, at 510 eV. DD-PBE0 has 1/ε∞ = 0.242 of exact exchange, by the film's calculated ε∞, and HISS is a double range-separated hybrid. An even number of electrons was relaxed without spin, and then tested for a lower magnetic state in r²SCAN, but in the hybrids' single points only at saddles with a narrow gap, and where Nb has about a fifth or more of r²SCAN's highest filled level. \"HSE06, relaxed\" is no single point, but has each structure converged again in HSE06. At each charge DFT relaxed starting structures about the site, and for a full shell that stayed there a learned potential proposed more. The lowest form at the site was taken, which needn't be the lowest in the cell. Where hops were searched, it then settled, step by step, into any lower minimum that it reaches with its electrons kept, either over less than 0.2 eV or, if that minimum is no hop away, by a way no higher than its lowest hop. Values are for the settled form unless they say otherwise. No search was made for single electrons on one or two Nb ions, which r²SCAN may not hold. A vacancy lies at that O site of the perfect film which is left over when all O are matched to those by the least movement, so it can move while trapped electrons stay on some of the same metals. An ionised one often settles at another site, and its main level then includes that move. Annealing, which wasn't done, would let an ionised one find lower sites and the glass close up further about it, and so raise its levels. Where no other start held two electrons, some moved metals or an O by 1 to 3 Å to make room for them, and how fast such a form arises is unknown. A formation energy has the Fermi level at the conduction edge, counts O from ½O₂ and H from ½H₂ at rest, and has Kumagai and Oba's correction for a charge's images. A level (q/q′) is the Fermi level at which those charges tie. Levels are counted from the same method's conduction edge in the perfect cell, with its atoms at rest, so a negative one is in the gap and a positive one in the band. That edge is at Γ, from a 2×2×2 mesh. Electrons that spread over more than a quarter of the atoms are the band's, and give no value. Atoms' shares and charges, lengths and harmonic wavenumbers are r²SCAN's. A free energy adds the ideal gas and three modes for each atom that comes or goes, and no other change in the film's vibrations or edges. To see whether the glass itself had relaxed, each full shell's form was undone, with any missing O put back in the best of up to 25 holes. A form one hop away wasn't, and may include such a gain. It's the end of one of the lowest few hops, and others may end lower. A metal counts as bonded to O and to H within 2.65 and 2.45 Å for In and 2.65 and 2.35 Å for Nb. A bond to O is broken or made if it passes that by 0.15 Å on both sides. Coordinates are in Å from the O, the vacant site, the H or the middle of two H.", "film's_making": "The film is modelled by 6 cubic and periodic cells of 160 atoms, with no surface and no hydrogen of their own. They're fully oxidised (In at +3, Nb at +5), so no cation dopes them, and they have no carriers. A learned potential cooled each from a melt, at 30 K/ps from 1,900 to 700 K, at no pressure. Its cations began mixed at random, and cells so small can't show whether they would separate. r²SCAN relaxed the cells to zero pressure, though a cube keeps a shear stress, mostly of 1 to 2 GPa, and aged them: it put a vacancy (neutral, and +2) or a proton at each O, or a hydride beside each metal atom, relaxed, undid that and relaxed again, and kept forms that were over 0.04 eV lower with no O–O or metal–metal bond. A wider search can still find lower ones. A sputtered or ALD film isn't made so, and its structure may differ.", "known_errors": "A random sample of defects was repeated, across some tens of amorphous oxides of In or Sn with various other cations. At the same structures, 34 r²SCAN levels differed in VASP by 0.03 eV, and 70 formation energies by 0.05 (root mean squares; 2 and 4% of the gap). From each method's conduction edge, 136 levels lay on average 0.53 eV higher in r²SCAN than in the RPA with G₀W₀'s edge, and 0.38 higher in HSE06 (20 and 14% of G₀W₀'s gap). DD-PBE0's and HISS's differed from the RPA's by 2 and 4% of it (root mean squares), though their gaps are 19 and 23% wider. None of those was a one-electron level, or that of a hydroxyl's own search. The following tests are of the same methods in amorphous In–Ga–Zn oxides, and not in this film. At 34 sites r²SCAN's search was repeated with twice the effort and another seed. Of their 60 forms, 49 kept their energy within 0.05 eV. Seven came out lower, by up to 0.4 eV (about 30% of r²SCAN's gap), and four higher, by up to 0.75. Forms in five compositions were relaxed again in cells eight times as large, in r²SCAN at the lower cutoff and with no new search. Some bare vacancies then gave their electrons to the band, and fell by 0.4 to 1.5 eV (30% of r²SCAN's gap or more), so the small cell can hold forms that a film wouldn't. They were all three neutral ones whose filled level lay within 0.3 eV of the conduction edge, three of 13 from there to 0.7, and seven of nine at +1 within 0.6, but none of 13 deeper forms. With electrons kept at the defect, 39 levels moved by 0.05 eV (root mean square; 4% of that gap), and 81 formation energies by 0.06, but 20 others, in which more than five atoms move over 0.5 Å, by 0.18 (15%). Where the ionised vacancy barely stays at its site, how far it settles depends on the search. ", "lab_check": "Nothing that this method gives for defects in this film has been checked against measurements. Against six measured amorphous oxides with Sn or Mg, HSE06's gaps were on average 31% too narrow, and HISS's and DD-PBE0's 12 and 15% off (root mean squares). What follows is of the same method in oxides of In, Ga and Zn alone. We found no measured thermodynamic level or formation energy of this defect in an amorphous film, so those and their trends with composition are unchecked. In crystalline ZnO, each method makes the vacancy deep, with no stable +1 charge, as is observed. Its filled level's depth there was 32% (1.0 eV) less than its absorption peak's energy in HSE06, which misses our bar of 0.8 eV, and 9 to 11% less in DD-PBE0 and HISS. With no bar set, 53 neutral vacancies' filled levels in amorphous InGaZnO₄ were compared with the mean optical depths of states in two sorts of transistor, which were put down to vacancies only by comparison with DFT. On average HSE06's were 17 and 31% too shallow, DD-PBE0's 36 and 13% too deep, and HISS's within 15%. HSE06's gap of amorphous InGaZnO₄ is 21% under measured ones, and DD-PBE0's and HISS's are 8 to 9% over.", "cell": {"atoms": "In50 Nb10 O100", "side_Å": 12.96, "film's_density_g/cm³": 6.45}, "site": "cell 6, site 94 (InNb), an O that was chosen at random, apart from its cell's others", "that_O_in_the_perfect_film": {"its_metals_(and_how_many_O_each_has)": "Nb at 1.85 Å (6 O), In at 2.13 Å (6 O)", "Bader_charge_e": -1.15, "electron's_potential_energy_over_the_mean_at_O_eV": 0.01, "atoms_within_3.5_Å_xyz": "O 0.00 0.00 0.00; Nb 0.41 -1.57 0.90; In -1.51 1.09 1.03; O -1.48 -0.82 2.07; O -0.86 -2.66 -0.27; O 1.14 2.15 1.54; O 1.35 -0.77 2.48; O 1.99 -2.25 0.09; In 0.79 3.08 -0.27; O -1.25 2.94 -0.06; O -1.68 -0.57 -2.72; O -3.06 1.00 -0.65; O 0.54 -1.97 -2.80; O 1.10 0.69 -3.22; Nb -2.00 -2.19 -1.83"}, "cell's_gap_eV": {"r²SCAN": 1.73, "HSE06": 2.69, "DD-PBE0": 3.32, "HISS": 3.58, "HSE06, relaxed": 2.77}, "calculated_static_permittivity_in_the_correction": 19.2, "charges": [{"charge": "+2", "starting_structures": "24, of which 17 went to another place or bonding", "has_settled_at_another_O_site": {"its_metals_(and_how_many_O_each_has)": "Nb at 1.89 Å (5 O), In at 2.12 Å (6 O), In at 2.31 Å (6 O)", "Bader_charge_e": -1.2, "electron's_potential_energy_over_the_mean_at_O_eV": 0.08}, "from_the_chosen_site_Å": 4.92, "film's_change": {"furthest_move": "O by 2.56 Å", "move_over_0.5_Å": "8 O and 1 Nb", "bonds_broken": "5 In–O", "bonds_made": "3 In–O and 2 Nb–O"}, "atoms_within_3.5_Å_xyz": "In 1.41 0.23 -1.31; O -1.24 -1.30 0.84; O 0.35 1.38 2.08; O 0.26 -1.20 -2.27; O -1.91 1.86 0.14; In -0.81 -2.37 -0.91; O 2.69 -0.80 0.00; O 2.12 1.94 -0.33; O 0.43 1.85 -2.33; Nb -0.58 2.79 1.29", "formation_energy_eV": {"r²SCAN": 1.9, "HSE06": 2.04, "DD-PBE0": 2.63, "HISS": 3.0, "HSE06, relaxed": 2.07}, "of_which_the_images'_correction_in_r²SCAN_eV": 0.23, "formation_energy_at_the_chosen_site,_before_it_settles_eV": {"r²SCAN": 3.72, "HSE06": 3.91, "DD-PBE0": 4.5, "HISS": 5.04, "HSE06, relaxed": 3.96}}, {"charge": "+1", "starting_structures": "3, of which 3 gave electrons to the conduction band", "no_form": "r²SCAN found none here, and the hybrids weren't tried."}, {"charge": "0", "starting_structures": "54, of which 29 gave electrons to the conduction band, 3 trapped their charge elsewhere in the film and 8 went to another place or bonding", "trapped_electrons": {"of_the_highest_filled_level": "In with 4 O has 21% (and gains 0.62 e), In with 4 O has 16% (and gains 0.40 e)", "closest_of_those_metals": "In–In at 2.93 Å, against 6.25 in the perfect film"}, "has_settled_at_another_O_site": {"its_metals_(and_how_many_O_each_has)": "Nb at 1.98 Å (5 O), Nb at 2.05 Å (6 O), In at 2.36 Å (6 O)", "Bader_charge_e": -1.26, "electron's_potential_energy_over_the_mean_at_O_eV": -0.11}, "from_the_chosen_site_Å": 2.81, "film's_change": {"furthest_move": "In by 2.74 Å", "move_over_0.5_Å": "17 In, 27 O and 4 Nb", "bonds_broken": "19 In–O", "bonds_made": "16 In–O and 2 Nb–O"}, "atoms_within_3.5_Å_xyz": "O -0.33 -0.59 -1.17; O 0.04 2.00 0.19; Nb -1.12 1.07 -1.29; Nb 0.73 1.11 1.94; O 2.21 0.69 0.73; O 0.39 -0.62 2.52; O -2.52 0.87 -0.05; In 0.05 -2.39 1.34; O -1.91 -1.74 1.18; O 0.94 1.17 -2.46; O -1.15 1.70 2.40; In -2.62 0.08 1.87; In 0.85 -0.90 -2.98; In 2.15 2.29 -0.81; O 2.13 -2.65 0.73", "trapped_electrons'_Kohn–Sham_level_eV": {"r²SCAN": -0.43, "HSE06": -0.88, "DD-PBE0": -1.49, "HISS": -1.27}, "formation_energy_eV": {"r²SCAN": 4.89, "HSE06": 5.02, "DD-PBE0": 5.01, "HISS": 5.82}, "formation_energy_at_the_chosen_site,_before_it_settles_eV": {"r²SCAN": 5.35, "HSE06": 5.34, "DD-PBE0": 5.34, "HISS": 6.07, "HSE06, relaxed": 5.25}}], "level_(+2/0)_from_the_conduction_edge_eV": {"r²SCAN": 1.49, "HSE06": 1.49, "DD-PBE0": 1.19, "HISS": 1.41}, "stable_charge_at_the_conduction_edge,_before_any_hop": {"r²SCAN": "+2", "HSE06": "+2", "DD-PBE0": "+2", "HISS": "+2"}, "those_methods_agree_on_it": true, "levels_with_every_charge_at_the_chosen_site_eV": {"(+2/0)": {"r²SCAN": 0.81, "HSE06": 0.72, "DD-PBE0": 0.42, "HISS": 0.52, "HSE06, relaxed": 0.64}}, "notes": ["At charge 0, relaxing in HSE06 led to another structure, with a move of 0.9 Å, so that has no value.", "At charge 0, a start whose charge was trapped further off, and so doesn't count as this defect's, lay 1.3 eV lower in the search.", "At charge 0, the first starts gave no form, so further ones moved metals or an O by 1 to 3 Å, and how fast this one arises is unknown.", "At charge 0, a start in which the vacancy went to another site lay 2.0 eV lower in the search.", "At charge 0, the film doesn't go back once the defect is undone, but in r²SCAN stays 0.72 eV over where it began."], "note_on_the_runs": "A run of rough relaxations has up to four, with the time of all and the steps of the longest.", "run_times": ["rough r²SCAN relaxations of a search, in our DFT code, 61 runs (159 to 160 atoms): 78 to 3,958 s each on 4 vCPUs (AMD EPYC, AMD EPYC 9755, Intel Xeon).", "relaxations with a learned potential, and not DFT, 2 runs (159 atoms): 6 to 9 s each on one shared H100.", "r²SCAN relaxation and single point, in our DFT code, 7 runs (159 to 160 atoms): 261 to 681 s each on 8 vCPUs (AMD EPYC, Intel Xeon).", "single points in HSE06, DD-PBE0, HISS, with the search for lower states, in our DFT code, 5 runs (159 to 160 atoms): 49 to 69 s each on one H100.", "HSE06 relaxation and single point, in our DFT code, 5 runs (159 to 160 atoms): 22 to 34 s each on one H100.", "the molecule O₂ in each method, in our DFT code (2 atoms): 290 s on 8 vCPUs (AMD EPYC).", "r²SCAN force constants by finite differences, in our DFT code (160 atoms): 306 s on 8 vCPUs (Intel Xeon).", "single points in r²SCAN, HSE06, DD-PBE0, HISS, with the search for lower states, in our DFT code (160 atoms): 151 s on one H100.", "single points in HSE06, with the search for lower states, in our DFT code (160 atoms): 45 s on one H100."]}